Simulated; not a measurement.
{"formula": "Ca2In8Bi", "space_group": "P4/mmm", "property": "plasma frequency and Fermi velocity", "method": {"name": "r²SCAN", "program": "The DFT code and BoltzTraP2 26.3.1", "known_error": "In our tests on 28 metals, its plasma frequencies missed the measured ones by 13% in the median and were mostly too high, most of all in the magnets Fe and FeSn, at 1.7 and 2.6 times the measured."}, "notes": ["BoltzTraP2 interpolated the bands from 2940 irreducible k-points. The sums over the Fermi surface are at 300 K, without spin–orbit coupling. The plasma frequency is Drude's, unscreened. All electrons are taken to have one mean free path λ, which isn't calculated. Correlations that make electrons heavier are left out."], "values": {"plasma_frequency_eV": 5.21, "rms_fermi_velocity_1e5_m_per_s": 7.67, "resistivity_times_mean_free_path_1e-16_ohm_m2": 14.8, "lowest_plasma_frequency_eV": 5.06, "highest_plasma_frequency_eV": 5.51, "resistivity_times_mean_free_path_along_best_axis_1e-16_ohm_m2": 13.1, "resistivity_times_mean_free_path_along_worst_axis_1e-16_ohm_m2": 15.8}, "structure": {"cell": {"a": 4.664, "c": 13.99}, "sites": [["Ca", "2g", 0, 0, 0.3324], ["In", "2e", 0, 0.5, 0.5], ["In", "2h", 0.5, 0.5, 0.3304], ["In", "4i", 0, 0.5, 0.1631], ["Bi", "1a", 0, 0, 0]], "relaxed_in": "r²SCAN", "starting_structure": "a calculated one from the Alexandria database"}, "ground_state": {"method": "r²SCAN", "program": "dft", "energy_above_hull_meV_per_atom": 91, "magnetic_order": "none"}, "notes_on_the_results": {"notes": ["The plasma frequency is 5.06 eV in the ab plane and 5.51 along c, with a root mean square of 5.21. On their own k-mesh, these sums have 0.49 states per eV and atom at the Fermi level.", "The resistivity times λ is 15.8 × 10⁻¹⁶ Ω m² in the ab plane and 13.1 along c, with a harmonic mean of 14.8."]}, "run_times": {"this_property": ["r²SCAN single point with band energies (11 atoms, 144 k-points, bands at 40 k-points): 29 s on 4 vCPUs (Intel Xeon).", "r²SCAN single point with band energies, 11 runs (11 atoms, 144 k-points): from 10 s (bands at 84 k-points) to 48 s (bands at 1,470 k-points) on 16 vCPUs, summing to 5.3 min.", "BoltzTraP2, band interpolation and Boltzmann transport, 6 runs (11 atoms): from 9 s (7 bands, 40 irreducible k-points) to 1.8 min (8 bands, 2,940 irreducible k-points) on 4 vCPUs (AMD EPYC), summing to 2.8 min.", "Together these used 98 vCPU-minutes."]}}